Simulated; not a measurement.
{"formula": "RhPd2Ga3", "space_group": "P4/mmm", "property": "electric field gradients and quadrupole couplings", "method": {"name": "r²SCAN", "program": "our DFT code", "known_error": "In our tests on 74 crystals, 83 quadrupole couplings of various elements lay typically 10% from the measured ones, and within 25% four times in five, though small ones can be far off."}, "notes": ["The gradients are for atoms at rest. Vzz is the tensor's principal value of largest size. A coupling is the size of eQVzz/h, for the isotope's tabulated quadrupole moment Q (Stone, IAEA, INDC(NDS)-0833, 2021). A site's number counts its element's sites in the structure's order.", "The gradient at Pd is what is left of large parts that cancel. In our repeats of gradients over 0.3 × 10²¹ V/m² that passed our other checks, our DFT code's and VASP's sizes differed by over a quarter at 3 of 36 sites of Pd and 12 of 55 of Pt."], "caution": "Some of these results are doubtful; see the notes after them.", "structure": {"cell": {"a": 2.97, "c": 9.682}, "sites": [["Rh", "1a", 0, 0, 0], ["Pd", "2g", 0, 0, 0.3275], ["Ga", "1d", 0.5, 0.5, 0.5], ["Ga", "2h", 0.5, 0.5, 0.16]], "relaxed_in": "r²SCAN", "starting_structure": "a calculated one from the Alexandria database"}, "values": {"sites": {"Rh": {"Vzz_1e21_V_per_m2": 1.65, "asymmetry": 0.0}, "Pd": {"Vzz_1e21_V_per_m2": 2.44, "asymmetry": 0.0, "isotope": "105Pd", "quadrupole_coupling_size_MHz": 38.9, "highest_NQR_line_MHz": 11.7}, "Ga1": {"Vzz_1e21_V_per_m2": -1.9, "asymmetry": 0.0, "Vzz_axis": "along c", "isotope": "69Ga", "quadrupole_coupling_size_MHz": 7.87, "highest_NQR_line_MHz": 3.94}, "Ga2": {"Vzz_1e21_V_per_m2": -0.79, "asymmetry": 0.0, "Vzz_axis": "along c", "isotope": "69Ga", "quadrupole_coupling_size_MHz": 3.28, "highest_NQR_line_MHz": 1.64}}}, "ground_state": {"method": "r²SCAN", "program": "our DFT code", "energy_above_hull_meV_per_atom": 77, "magnetic_order": "none"}, "notes_on_the_results": {"notes": ["At Ga2, a coarser mesh of k-points changes the gradient by 5%.", "By Löwdin's projections, Ga1's p orbital along the axis of Vzz holds 0.77 electrons, and the two across it 0.72 each on average; Ga2's p orbital along the axis of Vzz holds 0.74 electrons, and the two across it 0.71 each on average. These counts move charge from anions to cations, so they compare only between sites with like neighbours, and to about 0.03 electron. In our tests an imbalance of under 0.2 electron followed the gradient poorly.", "At Rh and Pd, a coarser mesh of k-points may change the gradient by up to a quarter, or by 0.04 × 10²¹ V/m² where it is small."]}, "run_times": {"this_property": ["Our DFT code, r²SCAN single point with electric field gradients (6 atoms, 4,704 k-points): 11 s on 16 vCPUs (AMD EPYC).", "Our DFT code, r²SCAN single point with electric field gradients (6 atoms, 2,250 k-points): 21 s on 4 vCPUs (AMD EPYC).", "Our DFT code, r²SCAN single point (6 atoms, 1,014 k-points): 15 s on 4 vCPUs (AMD EPYC).", "Together these used 5.3 vCPU-minutes."]}}